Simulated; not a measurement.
{"formula": "Ca2SiSe4", "space_group": "Pnma", "property": "dielectric response", "method": {"name": "r²SCAN perturbation theory for the field, and r²SCAN+rVV10 finite displacements for the vibrations, at 0 K", "program": "dft", "known_error": "In our tests against measurements, in r²SCAN, electronic permittivities of main-group and closed-shell compounds were typically 4% too high (65 crystals), and static ones under 20 were 4% off (85, mostly measured at room temperature)."}, "notes": ["The indices and the reflectance, at normal incidence, hold well below the gap and above the vibrations, and the polarisability is by Clausius and Mossotti's relation. A single permittivity is a mean over directions, and the single index and the reflectance follow from the mean electronic permittivity. The principal indices are listed lowest first, and the birefringence is their spread.", "Tensors have x along a and y in the plane of a and b, and a Born tensor is that of the atom at its site's listed position, with a row for each direction of the field. An element's sites are numbered in the structure's order.", "The listed frequencies are harmonic, at Γ and transverse, with each degenerate set given once. Stability away from Γ wasn't calculated.", "The remaining notes are on the crystal's structure and ground state.", "The gap in r²SCAN+rVV10 is typically 20 to 30% too narrow, by our tests."], "caution": "The crystal's structure or ground state is in some doubt; see the notes after the results.", "values": {"static_permittivity": 8.16, "electronic_permittivity": 4.72, "ionic_permittivity": 3.43, "refractive_index": 2.17, "principal_refractive_indices": [2.141, 2.146, 2.233], "birefringence": 0.092, "reflectance_below_the_gap": 0.137, "electronic_polarisability_Å3_per_formula_unit": 25.8, "static_permittivity_tensor": [[7.82, 0, 0], [0, 8.05, 0], [0, 0, 8.6]], "electronic_permittivity_tensor": [[4.6, 0, 0], [0, 4.58, 0], [0, 0, 4.98]], "born_charges_e": [{"site": "Ca1", "mean": 2.23, "tensor": [[1.78, -0.71, 0.21], [-0.55, 2.32, -0.41], [-0.06, 0.03, 2.6]]}, {"site": "Ca2", "mean": 2.49, "tensor": [[2.78, 0, 0.1], [0, 2.51, 0], [-0.17, 0, 2.17]]}, {"site": "Si", "mean": 2.56, "tensor": [[2.23, 0, 0.01], [0, 2.32, 0], [0.01, 0, 3.12]]}, {"site": "Se1", "mean": -1.79, "tensor": [[-2.29, 0, -0.08], [0, -1.36, 0], [0.02, 0, -1.72]]}, {"site": "Se2", "mean": -1.88, "tensor": [[-1.39, 0, -0.06], [0, -1.32, 0], [-0.04, 0, -2.92]]}, {"site": "Se3", "mean": -1.81, "tensor": [[-1.55, 0.31, 0.05], [0.33, -2.23, -0.02], [0, 0, -1.63]]}], "infrared_active_frequencies_cm-1": [45, 50, 62, 65, 69, 84, 88, 103, 103, 116, 131, 134, 153, 162, 166, 170, 174, 182, 187, 194, 194, 199, 199, 209, 216, 223, 231, 237, 248, 253, 391, 412, 430, 436, 445], "permittivity_that_each_adds": [0.04, 0.05, 0.03, 0.07, 0.01, 0.08, 0.03, 0.0, 0.03, 0.0, 0.02, 0.0, 0.01, 0.01, 0.05, 0.04, 0.69, 0.11, 0.65, 0.39, 0.01, 0.0, 0.0, 0.0, 0.12, 0.23, 0.0, 0.26, 0.02, 0.0, 0.15, 0.12, 0.01, 0.17, 0.0], "other_optical_frequencies_cm-1": [30, 45, 49, 58, 70, 73, 78, 79, 85, 92, 95, 98, 100, 100, 106, 112, 118, 119, 122, 132, 135, 138, 142, 142, 153, 158, 166, 181, 183, 188, 190, 192, 196, 199, 209, 212, 222, 230, 244, 393, 400, 402, 404, 409, 432, 439], "highest_polar_longitudinal_frequency_cm-1": 462}, "structure": {"cell": {"a": 14.038, "b": 8.527, "c": 6.521}, "sites": [["Ca", "4a", 0, 0, 0], ["Ca", "4c", 0.2275, 0.25, 0.4767], ["Si", "4c", 0.4074, 0.25, 0.9005], ["Se", "4c", 0.0586, 0.25, 0.7297], ["Se", "4c", 0.4085, 0.25, 0.2464], ["Se", "8d", 0.1702, 0.5399, 0.2606]], "relaxed_in": "r²SCAN+rVV10", "starting_structure": "a calculated one from the Materials Project"}, "ground_state": {"method": "r²SCAN+rVV10", "program": "dft", "energy_above_hull_meV_per_atom": 8, "magnetic_order": "none"}, "notes_on_the_results": {"notes": ["Of the 3.43 that the ions add to the mean permittivity, 0.69 comes from the vibration at 174 cm⁻¹ (kinetic energy 73% Ca and 27% Se), 0.65 from that at 187 cm⁻¹ (74% Ca and 26% Se) and 0.39 from that at 194 cm⁻¹ (66% Ca and 33% Se). The polar vibrations' mean frequency, weighted by what each adds and taken over inverse squares, is 167 cm⁻¹. That leaves out those under 62 cm⁻¹, which together add only 0.09.", "The lowest optical vibration's kinetic energy is 74% Se and 23% Ca, and the highest one's 85% Si and 13% Se.", "The structure's symmetry forbids piezoelectricity.", "The remaining notes are on the crystal's structure and ground state.", "Learned potentials relaxed some other structures of this formula and put them higher, and DFT didn't calculate them, so one may still be lower."]}, "run_times": {"this_property": ["r²SCAN+rVV10 finite-difference Γ-point phonons with their ground state (28 atoms, 24 k-points): 7.7 min on 16 vCPUs (AMD EPYC).", "r²SCAN DFPT permittivity and Born charges with their ground state (28 atoms, 24 k-points, further k-points of its own for the field's response): 1.9 min on 16 vCPUs (AMD EPYC).", "Together these used 2.5 vCPU-hours."]}}